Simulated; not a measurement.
{"material": "amorphous La₀.₉Mg₀.₁O₁.₄₅ on GaN", "family": "amorphous insulators on GaN and silicon carbide", "design": {"channel": "GaN", "host": "La", "guest": "Mg", "share": 0.1, "nitrogen": 0}, "what": "one periodic stack of amorphous La₀.₉Mg₀.₁O₁.₄₅ and GaN(0001), with two interfaces", "formula": "Ga120La36Mg4H18N120O67", "method": "Quenched from the melt with the learned potential PET-MAD, and partly relaxed in r²SCAN with the channel's inner planes held. The barriers use this stack's line-up, HSE06 edges for the channel, and dielectric-dependent PBE0 edges for the vibrating glass. The channel is two mirrored halves, whose backs are capped with hydrogen and face each other across a gap.", "check_against_measurements": {"summary": "Barriers for holes were compared with 18 photoemission values from three groups, mostly of simple oxides on GaN. A change of insulator within one group's values was 0.63 eV off, against 1.03 eV for predicting no change, but among the metal oxides alone it was hardly better than predicting no change. Barriers for electrons failed the same check (1.6 eV off, no better than no change), and oxynitrides, the interface's own dipole and the other properties are unchecked.", "properties": {"barrier for holes": {"bar": "missed, with an error in a change of 0.63 eV, where 0.5 was allowed and predicting no change gives 1.03", "least_change_taken_as_resolved": "0.65 eV"}}, "failed": {"barrier for electrons": "an error in a change of 1.63 eV, against a bar of 0.50 and 1.60 for predicting no change"}}, "known_limit": "Against 12 measured cases on GaN and SiC, ten of this method's conduction edges were within about 0.8 eV, as often high as low. MgO's was about 3 eV too low, and that of an oxide of Al and Ti 1.5 eV too high. So a change in the barrier for electrons between insulators was no better than predicting none.", "caveats": ["By our own rule, a cell is partly crystallised if its cations' strongest Bragg peak is over half a perfect crystal's. Glassy ones have 0.15 to 0.4 of it, and some lie between.", "The hybrid's gaps of these glasses can miss those of real films by about 2 eV either way. Silica's is 9.9 eV against a measured 8.9 (Afanas'ev and Stesmans, 2000), and MgO's barriers on GaN are 2.3 eV for holes and 0.1 for electrons, against a measured 1.2 and 2.8 (Supardan and colleagues, 2019)."], "against_photoemission": "This very pair wasn't compared. In the check's La₂O₃ on GaN, the barrier for holes is 0.97 eV below one group's measured value. This design may miss by another amount.", "quench_ps": 14.1, "partly_crystallised": false, "strongest_bragg_peak_of_the_cations": 0.352, "barriers_ev": {"electrons": 1.935, "holes": 0.074}, "r2scan_gap_at_one_k_point_ev": 1.897, "largest_force_left_ev_angstrom": 0.273, "structure_from_learned_potential": {"lattice_angstrom": [[9.567, 5.524, 0.0], [-9.567, 5.524, 0.0], [0.0, 0.0, 48.645]], "sites_fractional": [["Ga", 0.0031, 0.5012, 0.5697], ["Ga", 0.1647, 0.8302, 0.5781], ["Ga", 0.0057, 0.0026, 0.5777], ["Ga", 0.1764, 0.3461, 0.5779], ["Ga", 0.3425, 0.6702, 0.5776], ["Ga", 0.3348, 0.1673, 0.5686], ["Ga", 0.5015, 0.4949, 0.5781], ["Ga", 0.6684, 0.8341, 0.5694], ["Ga", 0.505, 0.0078, 0.5785], ["Ga", 0.6713, 0.3333, 0.5785], ["Ga", 0.8382, 0.6691, 0.5784], ["Ga", 0.8374, 0.1681, 0.5775], ["N", 0.1733, 0.6679, 0.5637], ["N", 0.3328, 0.9975, 0.5639], ["N", 0.1693, 0.1736, 0.5637], ["N", 0.343, 0.5059, 0.5632], ["N", 0.5041, 0.8414, 0.5632], ["N", 0.5053, 0.3325, 0.5629], ["N", 0.668, 0.665, 0.5643], ["N", 0.8383, 0.0013, 0.5636], ["N", 0.6717, 0.169, 0.5638], ["N", 0.8355, 0.5019, 0.5635], ["N", 0.002, 0.8349, 0.5637], ["N", 0.0044, 0.3341, 0.5632], ["Ga", 0.1691, 0.6683, 0.5229], ["Ga", 0.3334, 0.9976, 0.5229], ["Ga", 0.1651, 0.1676, 0.5228], ["Ga", 0.3347, 0.5008, 0.5236], ["Ga", 0.4989, 0.8345, 0.5227], ["Ga", 0.5027, 0.3353, 0.5225], ["Ga", 0.6667, 0.6645, 0.5231], ["Ga", 0.8355, 0.0018, 0.5228], ["Ga", 0.6671, 0.167, 0.5239], ["Ga", 0.8319, 0.5001, 0.5229], ["Ga", 0.0001, 0.8333, 0.5238], ["Ga", 0.0005, 0.332, 0.5227], ["N", 0.0, 0.5, 0.5102], ["N", 0.1667, 0.8333, 0.5102], ["N", 0.0, 0.0, 0.5102], ["N", 0.1667, 0.3333, 0.5102], ["N", 0.3333, 0.6667, 0.5102], ["N", 0.3333, 0.1667, 0.5102], ["N", 0.5, 0.5, 0.5102], ["N", 0.6667, 0.8333, 0.5102], ["N", 0.5, 0.0, 0.5102], ["N", 0.6667, 0.3333, 0.5102], ["N", 0.8333, 0.6667, 0.5102], ["N", 0.8333, 0.1667, 0.5102], ["Ga", 0.0, 0.5, 0.47], ["Ga", 0.1667, 0.8333, 0.47], ["Ga", 0.0, 0.0, 0.47], ["Ga", 0.1667, 0.3333, 0.47], ["Ga", 0.3333, 0.6667, 0.47], ["Ga", 0.3333, 0.1667, 0.47], ["Ga", 0.5, 0.5, 0.47], ["Ga", 0.6667, 0.8333, 0.47], ["Ga", 0.5, 0.0, 0.47], ["Ga", 0.6667, 0.3333, 0.47], ["Ga", 0.8333, 0.6667, 0.47], ["Ga", 0.8333, 0.1667, 0.47], ["N", 0.1667, 0.6667, 0.4568], ["N", 0.3333, 1.0, 0.4568], ["N", 0.1667, 0.1667, 0.4568], ["N", 0.3333, 0.5, 0.4568], ["N", 0.5, 0.8333, 0.4568], ["N", 0.5, 0.3333, 0.4568], ["N", 0.6667, 0.6667, 0.4568], ["N", 0.8333, 1.0, 0.4568], ["N", 0.6667, 0.1667, 0.4568], ["N", 0.8333, 0.5, 0.4568], ["N", 0.0, 0.8333, 0.4568], ["N", 1.0, 0.3333, 0.4568], ["Ga", 0.1667, 0.6667, 0.4166], ["Ga", 0.3333, 1.0, 0.4166], ["Ga", 0.1667, 0.1667, 0.4166], ["Ga", 0.3333, 0.5, 0.4166], ["Ga", 0.5, 0.8333, 0.4166], ["Ga", 0.5, 0.3333, 0.4166], ["Ga", 0.6667, 0.6667, 0.4166], ["Ga", 0.8333, 1.0, 0.4166], ["Ga", 0.6667, 0.1667, 0.4166], ["Ga", 0.8333, 0.5, 0.4166], ["Ga", 0.0, 0.8333, 0.4166], ["Ga", 1.0, 0.3333, 0.4166], ["N", 0.0, 0.5, 0.4035], ["N", 0.1667, 0.8333, 0.4035], ["N", 0.0, 0.0, 0.4035], ["N", 0.1667, 0.3333, 0.4035], ["N", 0.3333, 0.6667, 0.4035], ["N", 0.3333, 0.1667, 0.4035], ["N", 0.5, 0.5, 0.4035], ["N", 0.6667, 0.8333, 0.4035], ["N", 0.5, 0.0, 0.4035], ["N", 0.6667, 0.3333, 0.4035], ["N", 0.8333, 0.6667, 0.4035], ["N", 0.8333, 0.1667, 0.4035], ["Ga", 0.0, 0.5, 0.3632], ["Ga", 0.1667, 0.8333, 0.3632], ["Ga", 0.0, 0.0, 0.3632], ["Ga", 0.1667, 0.3333, 0.3632], ["Ga", 0.3333, 0.6667, 0.3632], ["Ga", 0.3333, 0.1667, 0.3632], ["Ga", 0.5, 0.5, 0.3632], ["Ga", 0.6667, 0.8333, 0.3632], ["Ga", 0.5, 0.0, 0.3632], ["Ga", 0.6667, 0.3333, 0.3632], ["Ga", 0.8333, 0.6667, 0.3632], ["Ga", 0.8333, 0.1667, 0.3632], ["N", 0.1667, 0.6667, 0.3501], ["N", 0.3333, 1.0, 0.3501], ["N", 0.1667, 0.1667, 0.3501], ["N", 0.3333, 0.5, 0.3501], ["N", 0.5, 0.8333, 0.3501], ["N", 0.5, 0.3333, 0.3501], ["N", 0.6667, 0.6667, 0.3501], ["N", 0.8333, 1.0, 0.3501], ["N", 0.6667, 0.1667, 0.3501], ["N", 0.8333, 0.5, 0.3501], ["N", 0.0, 0.8333, 0.3501], ["N", 1.0, 0.3333, 0.3501], ["H", 0.3333, 1.0, 0.3291], ["H", 0.1667, 0.1667, 0.3291], ["H", 0.3333, 0.5, 0.3291], ["H", 0.5, 0.8333, 0.3291], ["H", 0.6667, 0.6667, 0.3291], ["H", 0.6667, 0.1667, 0.3291], ["H", 0.8333, 0.5, 0.3291], ["H", 0.0, 0.8333, 0.3291], ["H", 1.0, 0.3333, 0.3291], ["Ga", 0.005, 0.4947, 0.9988], ["Ga", 0.1574, 0.8238, 0.9999], ["Ga", 0.9985, 0.9942, 0.0095], ["Ga", 0.1611, 0.3201, 0.9994], ["Ga", 0.3345, 0.6695, 0.9999], ["Ga", 0.3354, 0.1645, 0.0078], ["Ga", 0.4944, 0.4969, 0.9962], ["Ga", 0.6703, 0.8296, 0.9992], ["Ga", 0.4962, 0.0067, 0.9993], ["Ga", 0.6791, 0.3349, 0.9988], ["Ga", 0.8248, 0.6595, 0.0003], ["Ga", 0.8288, 0.158, 0.0002], ["N", 0.1659, 0.6638, 0.0133], ["N", 0.3248, 0.9922, 0.0139], ["N", 0.1672, 0.1607, 0.0156], ["N", 0.3283, 0.4945, 0.0118], ["N", 0.5047, 0.8395, 0.0117], ["N", 0.5047, 0.3332, 0.011], ["N", 0.6578, 0.6592, 0.0131], ["N", 0.8325, 0.9956, 0.0145], ["N", 0.6658, 0.1649, 0.0134], ["N", 0.8398, 0.5003, 0.0132], ["N", 0.9931, 0.8252, 0.0144], ["N", 0.9974, 0.3251, 0.013], ["Ga", 0.1664, 0.6652, 0.0533], ["Ga", 0.3325, 0.9968, 0.0544], ["Ga", 0.1671, 0.1683, 0.0559], ["Ga", 0.3334, 0.4998, 0.0524], ["Ga", 0.5008, 0.8342, 0.0526], ["Ga", 0.504, 0.337, 0.0534], ["Ga", 0.6652, 0.6658, 0.053], ["Ga", 0.8305, 0.9995, 0.0548], ["Ga", 0.6665, 0.1667, 0.0533], ["Ga", 0.835, 0.5, 0.0531], ["Ga", 0.9991, 0.8296, 0.0548], ["Ga", 0.9996, 0.3329, 0.053], ["N", 0.0, 0.5, 0.0665], ["N", 0.1667, 0.8333, 0.0665], ["N", 0.0, 0.0, 0.0665], ["N", 0.1667, 0.3333, 0.0665], ["N", 0.3333, 0.6667, 0.0665], ["N", 0.3333, 0.1667, 0.0665], ["N", 0.5, 0.5, 0.0665], ["N", 0.6667, 0.8333, 0.0665], ["N", 0.5, 0.0, 0.0665], ["N", 0.6667, 0.3333, 0.0665], ["N", 0.8333, 0.6667, 0.0665], ["N", 0.8333, 0.1667, 0.0665], ["Ga", 0.0, 0.5, 0.1068], ["Ga", 0.1667, 0.8333, 0.1068], ["Ga", 0.0, 0.0, 0.1068], ["Ga", 0.1667, 0.3333, 0.1068], ["Ga", 0.3333, 0.6667, 0.1068], ["Ga", 0.3333, 0.1667, 0.1068], ["Ga", 0.5, 0.5, 0.1068], ["Ga", 0.6667, 0.8333, 0.1068], ["Ga", 0.5, 0.0, 0.1068], ["Ga", 0.6667, 0.3333, 0.1068], ["Ga", 0.8333, 0.6667, 0.1068], ["Ga", 0.8333, 0.1667, 0.1068], ["N", 0.1667, 0.6667, 0.1199], ["N", 0.3333, 1.0, 0.1199], ["N", 0.1667, 0.1667, 0.1199], ["N", 0.3333, 0.5, 0.1199], ["N", 0.5, 0.8333, 0.1199], ["N", 0.5, 0.3333, 0.1199], ["N", 0.6667, 0.6667, 0.1199], ["N", 0.8333, 1.0, 0.1199], ["N", 0.6667, 0.1667, 0.1199], ["N", 0.8333, 0.5, 0.1199], ["N", 0.0, 0.8333, 0.1199], ["N", 1.0, 0.3333, 0.1199], ["Ga", 0.1667, 0.6667, 0.1602], ["Ga", 0.3333, 1.0, 0.1602], ["Ga", 0.1667, 0.1667, 0.1602], ["Ga", 0.3333, 0.5, 0.1602], ["Ga", 0.5, 0.8333, 0.1602], ["Ga", 0.5, 0.3333, 0.1602], ["Ga", 0.6667, 0.6667, 0.1602], ["Ga", 0.8333, 1.0, 0.1602], ["Ga", 0.6667, 0.1667, 0.1602], ["Ga", 0.8333, 0.5, 0.1602], ["Ga", 0.0, 0.8333, 0.1602], ["Ga", 1.0, 0.3333, 0.1602], ["N", 0.0, 0.5, 0.1733], ["N", 0.1667, 0.8333, 0.1733], ["N", 0.0, 0.0, 0.1733], ["N", 0.1667, 0.3333, 0.1733], ["N", 0.3333, 0.6667, 0.1733], ["N", 0.3333, 0.1667, 0.1733], ["N", 0.5, 0.5, 0.1733], ["N", 0.6667, 0.8333, 0.1733], ["N", 0.5, 0.0, 0.1733], ["N", 0.6667, 0.3333, 0.1733], ["N", 0.8333, 0.6667, 0.1733], ["N", 0.8333, 0.1667, 0.1733], ["Ga", 0.0, 0.5, 0.2136], ["Ga", 0.1667, 0.8333, 0.2136], ["Ga", 0.0, 0.0, 0.2136], ["Ga", 0.1667, 0.3333, 0.2136], ["Ga", 0.3333, 0.6667, 0.2136], ["Ga", 0.3333, 0.1667, 0.2136], ["Ga", 0.5, 0.5, 0.2136], ["Ga", 0.6667, 0.8333, 0.2136], ["Ga", 0.5, 0.0, 0.2136], ["Ga", 0.6667, 0.3333, 0.2136], ["Ga", 0.8333, 0.6667, 0.2136], ["Ga", 0.8333, 0.1667, 0.2136], ["N", 0.1667, 0.6667, 0.2267], ["N", 0.3333, 1.0, 0.2267], ["N", 0.1667, 0.1667, 0.2267], ["N", 0.3333, 0.5, 0.2267], ["N", 0.5, 0.8333, 0.2267], ["N", 0.5, 0.3333, 0.2267], ["N", 0.6667, 0.6667, 0.2267], ["N", 0.8333, 1.0, 0.2267], ["N", 0.6667, 0.1667, 0.2267], ["N", 0.8333, 0.5, 0.2267], ["N", 0.0, 0.8333, 0.2267], ["N", 1.0, 0.3333, 0.2267], ["H", 0.3333, 1.0, 0.2477], ["H", 0.1667, 0.1667, 0.2477], ["H", 0.3333, 0.5, 0.2477], ["H", 0.5, 0.8333, 0.2477], ["H", 0.6667, 0.6667, 0.2477], ["H", 0.6667, 0.1667, 0.2477], ["H", 0.8333, 0.5, 0.2477], ["H", 0.0, 0.8333, 0.2477], ["H", 1.0, 0.3333, 0.2477], ["O", 0.9687, 0.9571, 0.8435], ["La", 0.4095, 0.2116, 0.6521], ["O", 0.0157, 0.675, 0.7878], ["O", 0.7282, 0.9745, 0.8101], ["O", 0.1942, 0.6501, 0.737], ["O", 0.2944, 0.3322, 0.6644], ["O", 0.0229, 0.2879, 0.9187], ["La", 0.7277, 0.8859, 0.858], ["La", 0.8994, 0.7879, 0.8037], ["O", 0.8985, 0.2373, 0.6744], ["La", 0.9813, 0.1376, 0.8158], ["La", 0.3141, 0.348, 0.7115], ["La", 0.4327, 0.7976, 0.7136], ["O", 0.1167, 0.8126, 0.9634], ["O", 0.259, 0.6218, 0.8016], ["O", 0.1729, 0.7909, 0.845], ["O", 0.9908, 0.7215, 0.6891], ["O", 0.2429, 0.9788, 0.6611], ["O", 0.1781, 0.14, 0.7374], ["O", 0.3858, 0.7011, 0.6138], ["O", 0.9254, 0.5366, 0.8694], ["La", 0.7331, 0.6524, 0.7041], ["O", 0.782, 0.8646, 0.7191], ["La", 0.9243, 0.1156, 0.7108], ["O", 0.1573, 0.2664, 0.9639], ["O", 0.8187, 0.1484, 0.8549], ["O", 0.7073, 0.6542, 0.772], ["La", 0.2571, 0.9584, 0.9295], ["La", 0.7021, 0.1798, 0.6457], ["O", 0.3964, 0.0537, 0.8048], ["La", 0.5929, 0.1913, 0.7155], ["O", 0.2272, 0.22, 0.8173], ["Mg", 0.6819, 0.504, 0.6346], ["O", 0.8172, 0.1251, 0.9631], ["O", 0.1878, 0.4954, 0.8575], ["O", 0.5275, 0.9945, 0.6794], ["O", 0.727, 0.3431, 0.9622], ["La", 0.6513, 0.6556, 0.9289], ["La", 0.2537, 0.4764, 0.9396], ["La", 0.3236, 0.7551, 0.8749], ["La", 0.0081, 0.8039, 0.8736], ["O", 0.8561, 0.1699, 0.6143], ["O", 0.1957, 0.3847, 0.6143], ["O", 0.0162, 0.3491, 0.7989], ["O", 0.0279, 0.0377, 0.6786], ["O", 0.4748, 0.4861, 0.9583], ["O", 0.154, 0.7508, 0.9071], ["Mg", 0.5139, 0.5965, 0.7597], ["La", 0.1782, 0.9696, 0.7075], ["O", 0.8347, 0.663, 0.6154], ["O", 0.5359, 0.9164, 0.8552], ["La", 0.9587, 0.3434, 0.8797], ["O", 0.801, 0.6433, 0.9635], ["O", 0.4439, 0.3755, 0.853], ["O", 0.5466, 0.2953, 0.7553], ["La", 0.9469, 0.6189, 0.936], ["Mg", 0.8736, 0.2978, 0.9447], ["La", 0.7226, 0.9159, 0.763], ["La", 0.0388, 0.5499, 0.8247], ["O", 0.6772, 0.3404, 0.6155], ["O", 0.501, 0.0291, 0.6157], ["O", 0.2928, 0.6619, 0.6772], ["O", 0.7023, 0.8406, 0.9617], ["La", 0.1665, 0.4598, 0.7635], ["O", 0.0285, 0.0191, 0.6146], ["O", 0.7606, 0.3871, 0.8151], ["La", 0.0498, 0.2046, 0.6428], ["O", 0.0237, 0.4802, 0.9607], ["O", 0.904, 0.8194, 0.9151], ["O", 0.5663, 0.1931, 0.8608], ["O", 0.3584, 0.4273, 0.7755], ["O", 0.4957, 0.5748, 0.7198], ["La", 0.5344, 0.8836, 0.9399], ["O", 0.6318, 0.3244, 0.67], ["O", 0.1529, 0.8065, 0.6149], ["O", 0.7596, 0.6865, 0.8458], ["La", 0.9996, 0.84, 0.6446], ["O", 0.7207, 0.0903, 0.7373], ["La", 0.333, 0.4585, 0.8268], ["La", 0.9216, 0.0408, 0.9328], ["O", 0.503, 0.4612, 0.6149], ["O", 0.829, 0.4435, 0.7265], ["La", 0.2945, 0.8179, 0.7784], ["O", 0.4411, 0.6729, 0.9098], ["La", 0.6837, 0.4517, 0.8585], ["La", 0.3273, 0.1874, 0.7747], ["O", 0.4802, 0.7624, 0.7609], ["O", 0.6458, 0.6186, 0.6625], ["La", 0.634, 0.1245, 0.821], ["O", 0.359, 0.952, 0.736], ["O", 0.2021, 0.036, 0.8902], ["O", 0.4695, 0.0391, 0.9627], ["O", 0.6831, 0.4834, 0.909], ["La", 0.3413, 0.8472, 0.644], ["La", 0.4077, 0.5553, 0.6449], ["La", 0.7637, 0.466, 0.7696], ["O", 0.4557, 0.9869, 0.9067], ["La", 0.0349, 0.5332, 0.7011], ["O", 0.7292, 0.9662, 0.9048], ["La", 0.5761, 0.2668, 0.9281], ["La", 0.3264, 0.1258, 0.8502], ["O", 0.9566, 0.9843, 0.7811], ["Mg", 0.6344, 0.08, 0.8842], ["O", 0.3446, 0.6877, 0.9626], ["O", 0.7539, 0.2525, 0.91], ["O", 0.3845, 0.1876, 0.699], ["O", 0.1039, 0.3584, 0.7197]]}, "structure_after_r2scan": {"lattice_angstrom": [[9.567, 5.524, 0.0], [-9.567, 5.524, 0.0], [0.0, 0.0, 48.645]], "sites_fractional": [["Ga", 0.0021, 0.501, 0.571], ["Ga", 0.1623, 0.8308, 0.5784], ["Ga", 0.0057, 0.005, 0.5783], ["Ga", 0.1738, 0.3469, 0.5785], ["Ga", 0.341, 0.6713, 0.578], ["Ga", 0.3355, 0.1687, 0.5701], ["Ga", 0.4988, 0.4938, 0.5786], ["Ga", 0.6672, 0.8343, 0.5706], ["Ga", 0.5036, 0.0092, 0.5788], ["Ga", 0.6731, 0.3357, 0.5783], ["Ga", 0.8359, 0.6692, 0.5788], ["Ga", 0.8335, 0.1673, 0.5783], ["N", 0.1716, 0.6682, 0.5639], ["N", 0.3309, 0.9979, 0.5638], ["N", 0.1703, 0.1755, 0.5639], ["N", 0.3411, 0.5064, 0.5634], ["N", 0.5039, 0.8428, 0.5633], ["N", 0.5056, 0.3331, 0.5629], ["N", 0.6654, 0.6647, 0.5642], ["N", 0.8371, 0.0016, 0.5639], ["N", 0.6701, 0.1696, 0.5636], ["N", 0.837, 0.5048, 0.5631], ["N", 0.0003, 0.8364, 0.5639], ["N", 0.0007, 0.333, 0.5634], ["Ga", 0.1687, 0.6681, 0.5234], ["Ga", 0.333, 0.998, 0.5234], ["Ga", 0.1656, 0.1681, 0.5234], ["Ga", 0.3346, 0.5009, 0.524], ["Ga", 0.4992, 0.8348, 0.5232], ["Ga", 0.5025, 0.335, 0.523], ["Ga", 0.6663, 0.6647, 0.5236], ["Ga", 0.8353, 0.0018, 0.5234], ["Ga", 0.6671, 0.1671, 0.5242], ["Ga", 0.8326, 0.5006, 0.5232], ["Ga", 0.9998, 0.8335, 0.5243], ["Ga", 0.9999, 0.3319, 0.5233], ["N", 0.0, 0.5, 0.5102], ["N", 0.1667, 0.8333, 0.5102], ["N", 0.0, 0.0, 0.5102], ["N", 0.1667, 0.3333, 0.5102], ["N", 0.3333, 0.6667, 0.5102], ["N", 0.3333, 0.1667, 0.5102], ["N", 0.5, 0.5, 0.5102], ["N", 0.6667, 0.8333, 0.5102], ["N", 0.5, 0.0, 0.5102], ["N", 0.6667, 0.3333, 0.5102], ["N", 0.8333, 0.6667, 0.5102], ["N", 0.8333, 0.1667, 0.5102], ["Ga", 0.0, 0.5, 0.47], ["Ga", 0.1667, 0.8333, 0.47], ["Ga", 0.0, 0.0, 0.47], ["Ga", 0.1667, 0.3333, 0.47], ["Ga", 0.3333, 0.6667, 0.47], ["Ga", 0.3333, 0.1667, 0.47], ["Ga", 0.5, 0.5, 0.47], ["Ga", 0.6667, 0.8333, 0.47], ["Ga", 0.5, 0.0, 0.47], ["Ga", 0.6667, 0.3333, 0.47], ["Ga", 0.8333, 0.6667, 0.47], ["Ga", 0.8333, 0.1667, 0.47], ["N", 0.1667, 0.6667, 0.4568], ["N", 0.3333, 1.0, 0.4568], ["N", 0.1667, 0.1667, 0.4568], ["N", 0.3333, 0.5, 0.4568], ["N", 0.5, 0.8333, 0.4568], ["N", 0.5, 0.3333, 0.4568], ["N", 0.6667, 0.6667, 0.4568], ["N", 0.8333, 1.0, 0.4568], ["N", 0.6667, 0.1667, 0.4568], ["N", 0.8333, 0.5, 0.4568], ["N", 0.0, 0.8333, 0.4568], ["N", 1.0, 0.3333, 0.4568], ["Ga", 0.1667, 0.6667, 0.4166], ["Ga", 0.3333, 1.0, 0.4166], ["Ga", 0.1667, 0.1667, 0.4166], ["Ga", 0.3333, 0.5, 0.4166], ["Ga", 0.5, 0.8333, 0.4166], ["Ga", 0.5, 0.3333, 0.4166], ["Ga", 0.6667, 0.6667, 0.4166], ["Ga", 0.8333, 1.0, 0.4166], ["Ga", 0.6667, 0.1667, 0.4166], ["Ga", 0.8333, 0.5, 0.4166], ["Ga", 0.0, 0.8333, 0.4166], ["Ga", 1.0, 0.3333, 0.4166], ["N", 0.0, 0.5, 0.4035], ["N", 0.1667, 0.8333, 0.4035], ["N", 0.0, 0.0, 0.4035], ["N", 0.1667, 0.3333, 0.4035], ["N", 0.3333, 0.6667, 0.4035], ["N", 0.3333, 0.1667, 0.4035], ["N", 0.5, 0.5, 0.4035], ["N", 0.6667, 0.8333, 0.4035], ["N", 0.5, 0.0, 0.4035], ["N", 0.6667, 0.3333, 0.4035], ["N", 0.8333, 0.6667, 0.4035], ["N", 0.8333, 0.1667, 0.4035], ["Ga", 0.0, 0.5, 0.3632], ["Ga", 0.1667, 0.8333, 0.3632], ["Ga", 0.0, 0.0, 0.3632], ["Ga", 0.1667, 0.3333, 0.3632], ["Ga", 0.3333, 0.6667, 0.3632], ["Ga", 0.3333, 0.1667, 0.3632], ["Ga", 0.5, 0.5, 0.3632], ["Ga", 0.6667, 0.8333, 0.3632], ["Ga", 0.5, 0.0, 0.3632], ["Ga", 0.6667, 0.3333, 0.3632], ["Ga", 0.8333, 0.6667, 0.3632], ["Ga", 0.8333, 0.1667, 0.3632], ["N", 0.1667, 0.6667, 0.3501], ["N", 0.3333, 1.0, 0.3501], ["N", 0.1667, 0.1667, 0.3501], ["N", 0.3333, 0.5, 0.3501], ["N", 0.5, 0.8333, 0.3501], ["N", 0.5, 0.3333, 0.3501], ["N", 0.6667, 0.6667, 0.3501], ["N", 0.8333, 1.0, 0.3501], ["N", 0.6667, 0.1667, 0.3501], ["N", 0.8333, 0.5, 0.3501], ["N", 0.0, 0.8333, 0.3501], ["N", 1.0, 0.3333, 0.3501], ["H", 0.3333, 1.0, 0.3291], ["H", 0.1667, 0.1667, 0.3291], ["H", 0.3333, 0.5, 0.3291], ["H", 0.5, 0.8333, 0.3291], ["H", 0.6667, 0.6667, 0.3291], ["H", 0.6667, 0.1667, 0.3291], ["H", 0.8333, 0.5, 0.3291], ["H", 0.0, 0.8333, 0.3291], ["H", 1.0, 0.3333, 0.3291], ["Ga", 0.0025, 0.4985, 0.998], ["Ga", 0.1564, 0.8263, 0.9994], ["Ga", 0.9969, 0.9954, 0.008], ["Ga", 0.1613, 0.3243, 0.9981], ["Ga", 0.3329, 0.6704, 0.9996], ["Ga", 0.3347, 0.1644, 0.0066], ["Ga", 0.4929, 0.498, 0.9955], ["Ga", 0.6641, 0.8326, 0.9987], ["Ga", 0.4934, 0.0084, 0.9995], ["Ga", 0.6764, 0.3362, 0.9994], ["Ga", 0.8222, 0.6618, 0.0], ["Ga", 0.8291, 0.1617, 0.9994], ["N", 0.1643, 0.6657, 0.013], ["N", 0.3221, 0.9928, 0.0146], ["N", 0.1662, 0.1631, 0.0145], ["N", 0.328, 0.4963, 0.0117], ["N", 0.5004, 0.841, 0.0123], ["N", 0.5026, 0.3344, 0.0114], ["N", 0.6553, 0.6624, 0.0128], ["N", 0.8312, 0.9975, 0.0139], ["N", 0.6653, 0.1662, 0.0135], ["N", 0.8381, 0.503, 0.0133], ["N", 0.9913, 0.8268, 0.0144], ["N", 0.9977, 0.3293, 0.0125], ["Ga", 0.1661, 0.6656, 0.0528], ["Ga", 0.3321, 0.9971, 0.0543], ["Ga", 0.167, 0.1684, 0.055], ["Ga", 0.3333, 0.4999, 0.052], ["Ga", 0.5, 0.8344, 0.0524], ["Ga", 0.5034, 0.3369, 0.053], ["Ga", 0.6646, 0.666, 0.0526], ["Ga", 0.8304, 0.9997, 0.0541], ["Ga", 0.6665, 0.1667, 0.0531], ["Ga", 0.8352, 0.5007, 0.0529], ["Ga", 0.9989, 0.8301, 0.0543], ["Ga", 0.9998, 0.3336, 0.0524], ["N", 0.0, 0.5, 0.0665], ["N", 0.1667, 0.8333, 0.0665], ["N", 0.0, 0.0, 0.0665], ["N", 0.1667, 0.3333, 0.0665], ["N", 0.3333, 0.6667, 0.0665], ["N", 0.3333, 0.1667, 0.0665], ["N", 0.5, 0.5, 0.0665], ["N", 0.6667, 0.8333, 0.0665], ["N", 0.5, 0.0, 0.0665], ["N", 0.6667, 0.3333, 0.0665], ["N", 0.8333, 0.6667, 0.0665], ["N", 0.8333, 0.1667, 0.0665], ["Ga", 0.0, 0.5, 0.1068], ["Ga", 0.1667, 0.8333, 0.1068], ["Ga", 0.0, 0.0, 0.1068], ["Ga", 0.1667, 0.3333, 0.1068], ["Ga", 0.3333, 0.6667, 0.1068], ["Ga", 0.3333, 0.1667, 0.1068], ["Ga", 0.5, 0.5, 0.1068], ["Ga", 0.6667, 0.8333, 0.1068], ["Ga", 0.5, 0.0, 0.1068], ["Ga", 0.6667, 0.3333, 0.1068], ["Ga", 0.8333, 0.6667, 0.1068], ["Ga", 0.8333, 0.1667, 0.1068], ["N", 0.1667, 0.6667, 0.1199], ["N", 0.3333, 1.0, 0.1199], ["N", 0.1667, 0.1667, 0.1199], ["N", 0.3333, 0.5, 0.1199], ["N", 0.5, 0.8333, 0.1199], ["N", 0.5, 0.3333, 0.1199], ["N", 0.6667, 0.6667, 0.1199], ["N", 0.8333, 1.0, 0.1199], ["N", 0.6667, 0.1667, 0.1199], ["N", 0.8333, 0.5, 0.1199], ["N", 0.0, 0.8333, 0.1199], ["N", 1.0, 0.3333, 0.1199], ["Ga", 0.1667, 0.6667, 0.1602], ["Ga", 0.3333, 1.0, 0.1602], ["Ga", 0.1667, 0.1667, 0.1602], ["Ga", 0.3333, 0.5, 0.1602], ["Ga", 0.5, 0.8333, 0.1602], ["Ga", 0.5, 0.3333, 0.1602], ["Ga", 0.6667, 0.6667, 0.1602], ["Ga", 0.8333, 1.0, 0.1602], ["Ga", 0.6667, 0.1667, 0.1602], ["Ga", 0.8333, 0.5, 0.1602], ["Ga", 0.0, 0.8333, 0.1602], ["Ga", 1.0, 0.3333, 0.1602], ["N", 0.0, 0.5, 0.1733], ["N", 0.1667, 0.8333, 0.1733], ["N", 0.0, 0.0, 0.1733], ["N", 0.1667, 0.3333, 0.1733], ["N", 0.3333, 0.6667, 0.1733], ["N", 0.3333, 0.1667, 0.1733], ["N", 0.5, 0.5, 0.1733], ["N", 0.6667, 0.8333, 0.1733], ["N", 0.5, 0.0, 0.1733], ["N", 0.6667, 0.3333, 0.1733], ["N", 0.8333, 0.6667, 0.1733], ["N", 0.8333, 0.1667, 0.1733], ["Ga", 0.0, 0.5, 0.2136], ["Ga", 0.1667, 0.8333, 0.2136], ["Ga", 0.0, 0.0, 0.2136], ["Ga", 0.1667, 0.3333, 0.2136], ["Ga", 0.3333, 0.6667, 0.2136], ["Ga", 0.3333, 0.1667, 0.2136], ["Ga", 0.5, 0.5, 0.2136], ["Ga", 0.6667, 0.8333, 0.2136], ["Ga", 0.5, 0.0, 0.2136], ["Ga", 0.6667, 0.3333, 0.2136], ["Ga", 0.8333, 0.6667, 0.2136], ["Ga", 0.8333, 0.1667, 0.2136], ["N", 0.1667, 0.6667, 0.2267], ["N", 0.3333, 1.0, 0.2267], ["N", 0.1667, 0.1667, 0.2267], ["N", 0.3333, 0.5, 0.2267], ["N", 0.5, 0.8333, 0.2267], ["N", 0.5, 0.3333, 0.2267], ["N", 0.6667, 0.6667, 0.2267], ["N", 0.8333, 1.0, 0.2267], ["N", 0.6667, 0.1667, 0.2267], ["N", 0.8333, 0.5, 0.2267], ["N", 0.0, 0.8333, 0.2267], ["N", 1.0, 0.3333, 0.2267], ["H", 0.3333, 1.0, 0.2477], ["H", 0.1667, 0.1667, 0.2477], ["H", 0.3333, 0.5, 0.2477], ["H", 0.5, 0.8333, 0.2477], ["H", 0.6667, 0.6667, 0.2477], ["H", 0.6667, 0.1667, 0.2477], ["H", 0.8333, 0.5, 0.2477], ["H", 0.0, 0.8333, 0.2477], ["H", 1.0, 0.3333, 0.2477], ["O", 0.938, 0.985, 0.8427], ["La", 0.3846, 0.2031, 0.657], ["O", 0.9995, 0.6953, 0.787], ["O", 0.6911, 0.0088, 0.8059], ["O", 0.163, 0.6763, 0.7308], ["O", 0.2725, 0.3353, 0.6653], ["O", 0.0111, 0.3095, 0.917], ["La", 0.6962, 0.9123, 0.8556], ["La", 0.8802, 0.806, 0.8065], ["O", 0.8934, 0.2609, 0.6757], ["La", 0.9515, 0.1573, 0.8123], ["La", 0.2824, 0.3532, 0.7123], ["La", 0.3988, 0.8357, 0.7155], ["O", 0.1143, 0.8239, 0.9633], ["O", 0.2606, 0.6725, 0.8061], ["O", 0.1364, 0.8198, 0.8415], ["O", 0.9588, 0.7148, 0.6873], ["O", 0.2162, 0.9654, 0.6649], ["O", 0.137, 0.141, 0.7369], ["O", 0.3853, 0.7107, 0.6138], ["O", 0.9054, 0.5629, 0.8708], ["La", 0.7224, 0.6542, 0.7017], ["O", 0.7786, 0.8692, 0.722], ["La", 0.9053, 0.1164, 0.7131], ["O", 0.1579, 0.278, 0.9622], ["O", 0.7898, 0.172, 0.8527], ["O", 0.6798, 0.667, 0.778], ["La", 0.2378, 0.9838, 0.9292], ["La", 0.6925, 0.1962, 0.6467], ["O", 0.3576, 0.076, 0.8084], ["La", 0.5783, 0.216, 0.7182], ["O", 0.1969, 0.2292, 0.8168], ["Mg", 0.668, 0.5006, 0.6354], ["O", 0.8226, 0.1397, 0.9624], ["O", 0.1624, 0.5228, 0.8593], ["O", 0.5012, 0.0365, 0.678], ["O", 0.7204, 0.3505, 0.9629], ["La", 0.643, 0.6728, 0.9296], ["La", 0.2393, 0.4858, 0.9365], ["La", 0.2946, 0.7713, 0.8724], ["La", 0.9816, 0.8298, 0.8737], ["O", 0.8368, 0.1608, 0.6151], ["O", 0.1793, 0.3919, 0.6141], ["O", 0.0459, 0.3947, 0.8024], ["O", 0.0042, 0.0442, 0.6792], ["O", 0.4762, 0.482, 0.9578], ["O", 0.1386, 0.7813, 0.9056], ["Mg", 0.4981, 0.5844, 0.759], ["La", 0.1422, 0.9654, 0.7107], ["O", 0.8228, 0.6653, 0.6154], ["O", 0.5042, 0.942, 0.8549], ["La", 0.9316, 0.3618, 0.8787], ["O", 0.7959, 0.653, 0.9635], ["O", 0.4144, 0.4, 0.853], ["O", 0.5453, 0.2851, 0.7651], ["La", 0.9412, 0.6345, 0.9345], ["Mg", 0.8606, 0.3084, 0.9439], ["La", 0.6804, 0.9029, 0.7626], ["La", 0.0135, 0.5681, 0.8254], ["O", 0.6978, 0.3578, 0.6146], ["O", 0.495, 0.0399, 0.6152], ["O", 0.3236, 0.6892, 0.6766], ["O", 0.6777, 0.8482, 0.9615], ["La", 0.1783, 0.5251, 0.7625], ["O", 0.0308, 0.0299, 0.615], ["O", 0.7562, 0.4205, 0.816], ["La", 0.0343, 0.2099, 0.6436], ["O", 0.0171, 0.4917, 0.9599], ["O", 0.8899, 0.8304, 0.9175], ["O", 0.5411, 0.2235, 0.8594], ["O", 0.3302, 0.4331, 0.7745], ["O", 0.5073, 0.5154, 0.7233], ["La", 0.515, 0.8963, 0.9368], ["O", 0.6174, 0.3467, 0.6683], ["O", 0.1452, 0.8086, 0.615], ["O", 0.7374, 0.7137, 0.849], ["La", 0.986, 0.8408, 0.6448], ["O", 0.6641, 0.0621, 0.7329], ["La", 0.2919, 0.471, 0.8256], ["La", 0.9173, 0.0609, 0.9286], ["O", 0.4883, 0.4506, 0.6148], ["O", 0.7928, 0.4497, 0.7259], ["La", 0.2538, 0.8544, 0.7869], ["O", 0.4135, 0.6938, 0.9078], ["La", 0.6571, 0.4758, 0.859], ["La", 0.3057, 0.2025, 0.774], ["O", 0.4389, 0.7261, 0.753], ["O", 0.6334, 0.6323, 0.6601], ["La", 0.6054, 0.1589, 0.8181], ["O", 0.318, 0.9759, 0.7437], ["O", 0.161, 0.0637, 0.8935], ["O", 0.4596, 0.0477, 0.9642], ["O", 0.6657, 0.4993, 0.9089], ["La", 0.3367, 0.857, 0.6441], ["La", 0.4012, 0.5609, 0.6454], ["La", 0.7453, 0.4914, 0.7702], ["O", 0.4386, 0.0233, 0.9073], ["La", 0.9966, 0.5207, 0.7003], ["O", 0.7141, 0.979, 0.9033], ["La", 0.562, 0.2895, 0.9304], ["La", 0.2959, 0.1547, 0.8514], ["O", 0.9144, 0.9861, 0.7813], ["Mg", 0.605, 0.1087, 0.8822], ["O", 0.3419, 0.6868, 0.9625], ["O", 0.7351, 0.2696, 0.9099], ["O", 0.3607, 0.1935, 0.7032], ["O", 0.0764, 0.378, 0.725]]}, "definitions": "The barrier for holes is the channel's valence edge less the insulator's, and that for electrons is the insulator's conduction edge less the channel's. By our own rule, the glass's valence edge passes over one filled level for every 20 anions, which in oxides usually puts it 0.2 to 0.7 eV under the highest, and with nitrogen can put it further. Its conduction edge passes over up to as many empty levels that are spread over fewer than ten atoms.", "run_times": ["r²SCAN and HSE06 on the channel's crystal (4 atoms): 11 s on 16 vCPUs (Intel Xeon).", "melt, quench and vibrations of the glass with PET-MAD, 6 runs (93 atoms): 1,306 to 1,490 s each on 4 vCPUs (AMD EPYC, Intel Xeon).", "r²SCAN relaxation of the glass in the DFT code, 6 runs (93 atoms): 139 to 777 s each on 16 vCPUs (AMD EPYC).", "levels of the glass in the DFT code, once with HSE06 and twice with dielectric-dependent PBE0, 6 runs (93 atoms): 249 to 1,548 s each on 16 vCPUs (AMD EPYC, Intel Xeon).", "melt and quench of the insulator on the channel with PET-MAD, 10 runs (275 atoms): 1,322 to 2,074 s each on 16 vCPUs (AMD EPYC).", "r²SCAN relaxation of the stack in the DFT code, 10 runs (365 atoms): 658 to 1,052 s each on 16 vCPUs (AMD EPYC, Intel Xeon)."]}